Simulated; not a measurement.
{"formula": "C9H7BrCuN3O2", "space_group": "P-1", "property": "band gap under pressure", "method": {"name": "r²SCAN+rVV10, from cells of slightly less and more volume with the shape and atoms relaxed, at 0 K", "program": "dft", "known_error": "In our tests of r²SCAN on nine mostly stiff crystals without moments, the gap's dE/d ln V was on average 1.0 eV from the measured one and its dE/dP 7 meV per GPa, though a soft crystal's error per GPa can be many times that."}, "notes": ["Its molecules, chains or layers are only weakly bound to one another, so the modulus, and any slope per GPa, is rough.", "The remaining notes are on the crystal's structure and ground state.", "r²SCAN binds monovalent Cu in halides too weakly against divalent Cu and the metal, by 0.3 to 0.5 eV for each Cu atom in our tests against measurement. So it makes the real CuCl, CuBr and CuI unstable, and halides with less Cu too stable.", "r²SCAN+rVV10 puts Cu's and Ag's filled d levels too high, so such a compound's gap is typically 0.6 to 1.1 eV too narrow, and can close."], "caution": "Some of these results are doubtful; see the notes after them.", "values": {"gap_slope_with_pressure_meV_per_GPa": -59.6, "gap_slope_with_log_volume_eV": 0.97, "least_direct_gap_slope_with_log_volume_eV": 0.97, "hydrostatic_bulk_modulus_GPa": 16.2}, "structure": {"cell": {"a": 3.817, "b": 6.545, "c": 18.877, "alpha": 93.52, "beta": 91.83, "gamma": 96.35}, "sites": [["Cu", "2i", 0.1232, 0.198, 0.0222], ["C", "2i", -0.0036, 0.9107, 0.8284], ["C", "2i", 0.1529, 0.6196, 0.8501], ["C", "2i", 0.2036, 0.8342, 0.4307], ["C", "2i", 0.474, 0.3469, 0.746], ["C", "2i", 0.3789, 0.5392, 0.7302], ["C", "2i", 0.442, 0.5116, 0.3894], ["C", "2i", 0.3482, 0.7053, 0.3745], ["C", "2i", 0.6106, 0.2255, 0.6935], ["C", "2i", 0.4215, 0.6113, 0.6627], ["O", "2i", 0.1733, 0.78, 0.492], ["O", "2i", 0.1117, 0.0097, 0.4103], ["N", "2i", -0.0023, 0.2254, 0.1198], ["N", "2i", 0.1303, 0.8487, 0.7688], ["N", "2i", 0.2309, 0.6619, 0.783], ["H", "2i", 0.1113, 0.9444, 0.1639], ["H", "2i", 0.2106, 0.4835, 0.8757], ["H", "2i", 0.0076, 0.0892, 0.4509], ["H", "2i", 0.4416, 0.2914, 0.7986], ["H", "2i", 0.4072, 0.4571, 0.442], ["H", "2i", 0.6843, 0.0757, 0.7049], ["H", "2i", 0.345, 0.7605, 0.6516], ["Br", "2i", 0.4027, 0.7583, 0.053]], "relaxed_in": "r²SCAN+rVV10", "starting_structure": "a measured one from the Crystallography Open Database"}, "ground_state": {"method": "r²SCAN+rVV10", "program": "dft", "energy_above_hull_meV_per_atom": 228, "band_gap_eV": 1.18, "magnetic_order": "none"}, "notes_on_the_results": {"notes": ["With 2% less and more volume (steps of 0.02 in ln V), and the shape and atoms relaxed, the pressure changes by +0.36 and −0.29 GPa, which is a bulk modulus of 16.2 GPa. Each 1% of volume changes a by 0.15%, b by 0.56% and c by 0.23%, and the angles too.", "The r²SCAN+rVV10 gap changes by −19 meV when squeezed and by +20 meV when stretched, so dE/d ln V is 0.97 eV and dE/dP is −59.6 meV per GPa.", "The gap stays direct, so the least direct gap has nearly the same slope.", "A slope of under 1 eV in the volume is within the method's error, so even its sign is unsure.", "The remaining notes are on the crystal's structure and ground state.", "The crystal's relaxation moved far from the starting structure.", "Its volume ends 10% smaller and its cell's b ends 13% shorter than in the measured structure from which it began. The calculation leaves out thermal and zero-point expansion."]}, "run_times": {"this_property": ["r²SCAN+rVV10 relaxation in a fixed cell, 11 runs (46 atoms, 90 k-points): from 26 s (1 step) to 1.8 min (11 steps) on 16 vCPUs (AMD EPYC), summing to 13 min.", "r²SCAN+rVV10 single point with band energies, 3 runs (46 atoms, bands at 49 k-points): from 16 s to 18 s (both of those: 24 k-points) on 16 vCPUs (AMD EPYC), summing to 50 s.", "Together these used 3.6 vCPU-hours."]}}